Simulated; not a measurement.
{"about": "The threshold displacement energy is the least kinetic energy that one atom of a crystal has to be given for a defect to be left behind. It decides which ions and electrons damage the crystal in plasma etching, ion implantation and electron microscopy, and it depends strongly on the direction of the kick.", "case": "Al, bonded to 4 Sb, in AlSb (zinc blende structure), kicked in one direction (about 3° off [1 0 0], 53° from pointing at a bonded neighbour)", "series": ["Displacing Al, bonded to 4 Sb, in AlSb (zinc blende structure), as the kick's direction (indexed in cubic axes) changes", "Displacing an atom A, bonded to 4 X, in crystals AX of the zinc blende structure, with the kick's direction fixed (about 3° off [1 0 0], 53° from pointing at a bonded neighbour), as the crystal changes"], "method": "Born–Oppenheimer molecular dynamics in r²SCAN, in VASP (plane waves to 300 eV, the PAW files Al, Sb, one mean-value k-point, no spin, and Gaussian smearing of 0.1 eV), in a cell of 144 atoms at the lattice constants of r²SCAN. One atom of the relaxed crystal is given the kick, and our own velocity Verlet integrator moves the atoms on VASP's forces. Friction on the half of the atoms that lie farthest from the kick stands in for the rest of the crystal. A trajectory ends once every atom is back on a site of its own element, though not necessarily its first one, or once the damage has stopped changing. What is left is then relaxed, and counts as damage if an atom is still out of place and the cell lies over 0.5 eV above the perfect one. The kick is raised in strides of 20%, or more while no atom gets far, and the first stride that leaves damage is halved. Where an atom first went over 1.8 bonds and came back, at under two thirds of the threshold, the kicks 9.5% on either side are tried too.", "limits": "The nuclei are classical and start at rest, with no thermal or zero-point motion, which would blur the threshold. The electrons stay in their lowest state without spin, so excited states and doping play no part. The cell as a whole is neutral, though a vacancy and an interstitial in it can take opposite charges. Damage counts as lasting if it's still there at the end, however small the barrier to its healing, so much of it may not survive at room temperature. A stronger kick doesn't always leave more damage, and a narrow window of damage can be missed between the kicks that were tried, or below them.", "tests_of_the_method": "The cell's size, the friction and the rules for ending a trajectory were tested without DFT, on 180 thresholds in eight classical models of Si, diamond, SiC, GaN, CdTe, quartz and MgO, against longer runs in cells of about 4,000 atoms with no friction, and with the damage relaxed in both. Of the thresholds for any damage, 60% were the same and 86% within 20%, but 8% differed by over a factor of 1.5, and those for a vacancy and an interstitial did about as well. In the same models a search in steps of 9.5% found a lower window of damage in a tenth of the cases, a median 30% lower. The PAW files' errors at short range are from two free atoms' energy in r²SCAN, in VASP at 400 eV, less that with all electrons, in PySCF. Of 24 relaxed vacancy–interstitial pairs that were drawn at random (in Al2O3, AlN, GaAs, Ge, MgO, Si3N4, SiC, SiGe, SiO2), and run for 0.5 ps at about 250 K, 24 lasted. ", "lab_check": "In tetrahedral semiconductors this method passed its check against measurements. It sets r²SCAN's least threshold for a vacancy and an interstitial, over 10 to 16 directions, against one study's least threshold for each atom, as measured by irradiation with electrons: Si in Si, 10.4 against 12.9 eV (−19%, Loferski and Rappaport, Phys. Rev. 111, 432 (1958)); Ge in Ge, 9.52 against 14.5 eV (−34%, Loferski and Rappaport, Phys. Rev. 111, 432 (1958)); C in diamond, 31.1 against 35 eV (−11%, Phys. Rev. B 14, 3690 (1976)); C in SiC (3C), 18 against 21 eV (−14%, Limoge, C. R. Physique 9, 370 (2008)); As in GaAs, 10.4 against 10 eV (+4%, Barry et al., IEEE Trans. Nucl. Sci. 37, 1726 (1990)); P in InP, 10.4 against 8 eV (+30%, Massarani and Bourgoin, Phys. Rev. B 34, 2470 (1986)); Ga in GaN, 23.7 against 19 eV (+25%, IEEE Trans. Nucl. Sci. (2002)). The median error is 19%, against a pass mark of 25%. Of the 13 pairs whose measured values differ by a factor of 1.5 or more, 11 are in the right order, against a mark of 80%, and the error in their log ratios is 32% of those ratios' size, against a mark of 50%. Our rule for an empty site was changed after InP's first results had been seen. That is 7 of the 14 atoms that were planned, and the rest were left out for their cost and their little use in chips. Indium in InP wasn't among them, as its two measurements disagree (3 to 4 eV, and 6.7), but our 10.4 eV is at least 55% over both, and with 6.7 the pairs' order would just miss its mark. Our damage may be among any element and has to last only a picosecond or less, whereas a measurement is put down to one element, and sees only defects that last far longer.", "crystal_in_r²SCAN": {"name": "AlSb (zinc blende structure)", "axes_in_which_directions_are_indexed_Å": {"a": [6.181, 0.0, 0.0], "b": [0.0, 6.181, 0.0], "c": [0.0, 0.0, 6.181]}, "volume_per_atom_Å³": 29.52, "masses_Da": {"Al": 26.98, "Sb": 121.76}, "shortest_distance_between_the_supercell's_images_Å": 18.0, "the_struck_atom's_bonds_Å": {"Sb": [2.68, 2.68, 2.68, 2.68]}, "the_struck_atom's_Bader_charge": 1.7, "mean_Bader_charges": {"Al": 1.7, "Sb": -1.7}}, "direction": {"name": "about 3° off [1 0 0], 53° from pointing at a bonded neighbour", "unit_vector": [0.999, 0.008, -0.052], "atoms_near_its_line": [{"element": "Sb", "ahead_Å": 1.48, "aside_Å": 2.23}, {"element": "Sb", "ahead_Å": 1.61, "aside_Å": 2.14}, {"element": "Sb", "ahead_Å": 4.54, "aside_Å": 2.38}, {"element": "Sb", "ahead_Å": 4.72, "aside_Å": 1.99}]}, "threshold_displacement_energy_in_r²SCAN": {"for_any_lasting_damage": {"eV": 13.7, "between_eV": [13.1, 14.3]}, "for_a_vacancy_and_an_interstitial": {"eV": 13.7, "between_eV": [13.1, 14.3]}, "about": "Each is the middle of the two kicks that it lies between. The second needs an empty site: one that is left over when as many sites as possible are each given an atom of their own, within 0.8 of their shortest bond, or 0.65 for an atom of another element that has a nearer site. The second is usually sought up to three times the first, or 153 eV. The first also counts switched bonds and swapped atoms, if they cost over 0.5 eV. Either counts damage among any of the crystal's elements, and not only the struck one."}, "kicks_tried_in_r²SCAN": [{"kick_eV": 6.91, "outcome": "no damage: the crystal healed", "farthest_move_of_the_struck_atom_Å": 3.1, "most_kinetic_energy_of_another_atom_eV": 0.7, "fs": 221, "steps": 60, "drift_in_energy_as_percent_of_the_kick": 0.3}, {"kick_eV": 8.29, "outcome": "no damage: the crystal healed", "farthest_move_of_the_struck_atom_Å": 3.58, "most_kinetic_energy_of_another_atom_eV": 0.6, "fs": 206, "steps": 67, "drift_in_energy_as_percent_of_the_kick": 0.2}, {"kick_eV": 9.95, "outcome": "no damage: the crystal healed", "farthest_move_of_the_struck_atom_Å": 3.95, "most_kinetic_energy_of_another_atom_eV": 0.8, "fs": 208, "steps": 74, "drift_in_energy_as_percent_of_the_kick": -0.3}, {"kick_eV": 11.9, "outcome": "no damage: the crystal healed", "farthest_move_of_the_struck_atom_Å": 4.25, "most_kinetic_energy_of_another_atom_eV": 1.1, "fs": 237, "steps": 83, "drift_in_energy_as_percent_of_the_kick": 0.1}, {"kick_eV": 13.1, "outcome": "no damage: the crystal healed", "farthest_move_of_the_struck_atom_Å": 4.39, "most_kinetic_energy_of_another_atom_eV": 2.1, "fs": 382, "steps": 120, "drift_in_energy_as_percent_of_the_kick": 0.0}, {"kick_eV": 14.3, "outcome": "damage (empty sites: 1 Al; atoms between sites or sharing one: 1 Al)", "farthest_move_of_the_struck_atom_Å": 6.46, "most_kinetic_energy_of_another_atom_eV": 2.8, "stored_energy_eV": 4.79, "fs": 1249, "steps": 305, "drift_in_energy_as_percent_of_the_kick": -0.2}], "course_of_the_weakest_damaging_kick_in_r²SCAN": {"kick_eV": 14.3, "columns": ["fs", "the struck atom's distance from its site, Å", "its kinetic energy, eV", "the cell's potential energy, eV"], "rows": [[3.35, 0.34, 13.85, 0.45], [5.62, 0.56, 13.1, 1.2], [7.97, 0.78, 12.12, 2.17], [11.68, 1.12, 10.55, 3.68], [17.02, 1.56, 9.15, 4.85], [24.03, 2.12, 9.05, 4.54], [36.54, 3.13, 8.65, 4.66], [53.52, 4.21, 2.96, 9.51], [83.16, 4.47, 0.61, 9.32], [119.83, 4.27, 0.2, 9.97], [183.13, 3.93, 0.11, 11.72], [270.79, 4.37, 0.62, 9.4], [406.83, 4.97, 0.04, 7.41], [608.71, 6.24, 1.11, 8.35], [912.68, 5.5, 0.1, 8.01]], "highest_potential_energy": {"eV": 11.73, "as_percent_of_the_kick": 82, "fs": 178.3, "the_struck_atom's_distance_from_its_site_Å": 3.94}, "most_kinetic_energy_of_another_atom": {"element": "Al", "eV": 2.78, "fs": 401.8}, "closest_approaches_Å": {"Al–Al": 2.06, "Al–Sb": 2.06, "Sb–Sb": 3.2}, "error_of_the_PAW_files_for_two_free_atoms_that_close_as_percent_of_the_kick": {"Al–Sb": 0.2}}, "what_it_leaves_in_r²SCAN": {"kick_eV": 14.3, "the_struck_atom_ends": "on another site of its own element, 6.1 Å from its start", "empty_sites": [{"element": "Al", "from_the_struck_atom's_site_Å": 0.0}], "atoms_out_of_place": 1, "those_atoms": [{"atom": "another Al (number 26)", "moved_Å": 2.61, "nearest_site": "Al", "from_that_site_Å": 2.61, "from_the_nearest_empty_site_or_its_periodic_image_Å": 7.95, "neighbours_Å": [["Al", 2.78], ["Al", 2.79], ["Al", 2.8], ["Al", 2.82], ["Sb", 3.09], ["Sb", 3.09], ["Sb", 3.09], ["Sb", 3.13]]}], "atoms_that_took_a_like_atom's_site": 1, "stored_energy_eV": 4.79, "stored_as_percent_of_the_kick": 33}, "energies_by_method": {"about": "Single points in VASP, without spin, on the r²SCAN structures from the kick of 14.3 eV, each less the perfect cell's energy in the same method. They show how far the methods agree on the energies behind the threshold, and aren't thresholds themselves.", "potential_energy_of_its_highest_frame": {"r²SCAN": {"eV": 11.73}, "PBEsol": {"eV": 10.05, "percent_over_r²SCAN": -14.3}, "RPBE": {"eV": 10.58, "percent_over_r²SCAN": -9.8}, "HSE06": {"eV": 12.07, "percent_over_r²SCAN": 2.9}, "with_other_settings": {"r²SCAN on four k-points": {"eV": 11.76, "percent_over_r²SCAN": 0.3}}, "the_methods_agree_on_its_sign": true}, "energy_stored_in_the_relaxed_damage": {"r²SCAN": {"eV": 4.79}, "PBEsol": {"eV": 3.81, "percent_over_r²SCAN": -20.4}, "RPBE": {"eV": 3.86, "percent_over_r²SCAN": -19.3}, "HSE06": {"eV": 5.3, "percent_over_r²SCAN": 10.8}, "with_other_settings": {"r²SCAN on four k-points": {"eV": 4.78, "percent_over_r²SCAN": -0.1}}, "the_methods_agree_on_its_sign": true}, "spin": "In r²SCAN, from parallel moments on the atoms around the damage, spin lowers its energy by 0.04 eV (1%), with a net moment of 1.9 μB."}, "projectiles_from_r²SCAN's_threshold_for_any_damage": {"about": "The least energy with which each could hand a free atom of this element 13.7 eV, in one head-on collision. These aren't a real ion's thresholds: it loses energy on its way in and pushes on several atoms at once, but in a compound can hand on more by way of another element's atom.", "ions_eV": {"H": 98.7, "He": 30.4, "B": 16.8, "F": 14.1, "Ar": 14.2, "As": 17.6, "Xe": 24.2}, "electron_keV": 147.0}, "repeats": [{"method": "PBEsol in place of r²SCAN, at its own lattice constants", "about": "Its search began at the main one's two deciding kicks, and has the same steps of 9.5%, so a smaller change may not show. Even two runs of one kick with the same settings can end differently, as tiny differences grow, so a change needn't come from what was altered.", "threshold_for_any_lasting_damage_eV": 12.5, "percent_over_the_main_one": -9, "kicks_that_left_no_damage_eV": [10.9, 11.9], "kicks_that_left_damage_eV": [13.1, 14.3]}], "structures": {"about": "Lengths are in Å, positions are Cartesian, and atoms are counted from 0.", "primitive_cell": {"symbols": ["Al", "Sb"], "cell": [[0.0, 3.0907, 3.0907], [3.0907, 0.0, 3.0907], [3.0907, 3.0907, 0.0]], "positions": [[0.0, 0.0, 0.0], [1.5453, 1.5453, 1.5453]]}, "struck_atom_of_the_primitive_cell": 0, "supercell_in_primitive_vectors": [[-5, 2, 2], [-2, 5, -1], [2, 1, -5]], "struck_atom_of_the_supercell": {"number": 0, "starts_at": [15.453, -12.363, -3.091]}, "supercell_after_the_kick_of_14.3_eV": {"symbols": ["Al", "Sb", "Al", "Sb", "Al", "Sb", "Al", "Sb", "Al", "Sb", "Al", "Sb", "Al", "Sb", "Al", "Sb", "Al", "Sb", "Al", "Sb", "Al", "Sb", "Al", "Sb", "Al", "Sb", "Al", "Sb", "Al", "Sb", "Al", "Sb", "Al", "Sb", "Al", "Sb", "Al", "Sb", "Al", "Sb", "Al", "Sb", "Al", "Sb", "Al", "Sb", "Al", "Sb", "Al", "Sb", "Al", "Sb", "Al", "Sb", "Al", "Sb", "Al", "Sb", "Al", "Sb", "Al", "Sb", "Al", "Sb", "Al", "Sb", "Al", "Sb", "Al", "Sb", "Al", "Sb", "Al", "Sb", "Al", "Sb", "Al", "Sb", "Al", "Sb", "Al", "Sb", "Al", "Sb", "Al", "Sb", "Al", "Sb", "Al", "Sb", "Al", "Sb", "Al", "Sb", "Al", "Sb", "Al", "Sb", "Al", "Sb", "Al", "Sb", "Al", "Sb", "Al", "Sb", "Al", "Sb", "Al", "Sb", "Al", "Sb", "Al", "Sb", "Al", "Sb", "Al", "Sb", "Al", "Sb", "Al", "Sb", "Al", "Sb", "Al", "Sb", "Al", "Sb", "Al", "Sb", "Al", "Sb", "Al", "Sb", "Al", "Sb", "Al", "Sb", "Al", "Sb", "Al", "Sb", "Al", "Sb"], "cell": [[12.3627, -9.272, -9.272], [12.3627, -9.272, 9.272], [-12.3627, -9.272, 9.272]], "positions": [[21.52, -12.28, -3.19], [16.79, -10.95, -1.7], [15.41, -15.43, -0.03], [17.0, -13.92, 1.53], [15.46, -18.54, 3.08], [16.98, -17.0, 4.64], [18.52, -15.44, 3.1], [20.09, -13.92, 4.64], [15.47, -21.62, 6.16], [17.0, -20.09, 7.73], [9.3, -9.3, -6.16], [10.84, -7.75, -4.62], [9.3, -12.36, -3.08], [10.86, -10.82, -1.55], [12.45, -9.33, -3.13], [13.92, -7.74, -1.53], [9.29, -15.45, 0.0], [10.86, -13.9, 1.51], [12.46, -12.4, -0.08], [13.93, -10.81, 1.51], [9.24, -18.54, 3.08], [10.8, -17.0, 4.63], [12.36, -15.45, 3.08], [13.91, -13.91, 4.63], [15.45, -12.36, 3.07], [17.01, -10.83, 4.63], [10.75, -23.16, 7.69], [10.8, -20.07, 7.71], [12.37, -18.53, 6.16], [13.9, -17.0, 7.73], [15.45, -15.45, 6.18], [16.99, -13.9, 7.73], [9.18, -24.79, 9.33], [10.79, -23.18, 10.84], [6.18, -9.27, -3.1], [7.73, -7.73, -1.54], [3.11, -15.47, 0.02], [4.64, -13.9, 1.55], [6.19, -12.36, 0.0], [7.74, -10.82, 1.54], [9.29, -9.29, -0.02], [10.81, -7.73, 1.54], [3.04, -18.58, 3.13], [4.61, -16.99, 4.63], [6.18, -15.46, 3.1], [7.74, -13.91, 4.63], [9.29, -12.37, 3.07], [10.81, -10.81, 4.63], [12.36, -9.29, 3.06], [13.94, -7.77, 4.59], [6.06, -18.57, 6.25], [7.7, -17.01, 7.71], [9.26, -15.46, 6.18], [10.82, -13.91, 7.72], [12.36, -12.36, 6.17], [13.9, -10.82, 7.72], [6.07, -21.56, 9.22], [7.69, -20.09, 10.8], [9.23, -18.53, 9.29], [10.82, -17.0, 10.81], [0.04, -12.31, 0.06], [1.59, -10.78, 1.59], [3.1, -9.26, -0.01], [4.64, -7.73, 1.54], [6.18, -6.18, 0.0], [7.68, -4.62, 1.57], [0.01, -15.47, 3.11], [1.54, -13.9, 4.64], [3.11, -12.37, 3.11], [4.65, -10.81, 4.65], [6.18, -9.28, 3.08], [7.68, -7.71, 4.64], [3.08, -15.46, 6.19], [4.64, -13.91, 7.72], [6.2, -12.37, 6.18], [7.74, -10.82, 7.74], [9.23, -9.28, 6.15], [10.8, -7.75, 7.73], [3.16, -18.57, 9.23], [4.64, -16.99, 10.81], [6.19, -15.45, 9.28], [7.75, -13.9, 10.82], [9.3, -12.36, 9.29], [10.86, -10.84, 10.85], [6.18, -18.53, 12.37], [7.74, -16.99, 13.91], [0.0, -6.17, 0.01], [1.55, -4.65, 1.57], [3.07, -3.1, 0.02], [4.61, -1.54, 1.56], [-3.14, -12.34, 3.1], [-1.56, -10.82, 4.63], [-0.01, -9.25, 3.11], [1.55, -7.71, 4.63], [3.15, -6.15, 3.13], [4.41, -4.51, 4.79], [-3.08, -15.47, 6.18], [-1.56, -13.91, 7.73], [-0.02, -12.36, 6.19], [1.54, -10.82, 7.73], [3.08, -9.26, 6.18], [4.63, -7.72, 7.73], [6.06, -6.14, 6.1], [7.66, -4.63, 7.71], [0.0, -15.46, 9.26], [1.54, -13.91, 10.81], [3.09, -12.36, 9.27], [4.63, -10.83, 10.82], [6.16, -9.29, 9.26], [7.68, -7.79, 10.88], [3.11, -15.44, 12.35], [4.65, -13.91, 13.91], [6.2, -12.36, 12.37], [7.74, -10.82, 13.92], [3.1, -18.56, 15.45], [4.64, -17.0, 17.0], [0.02, -0.02, 0.02], [1.55, 1.55, 1.55], [-3.06, -6.17, 3.11], [-1.51, -4.63, 4.65], [0.1, -3.05, 3.17], [1.73, -1.65, 4.77], [-6.18, -12.36, 6.19], [-4.64, -10.81, 7.73], [-3.08, -9.26, 6.19], [-1.52, -7.7, 7.71], [0.09, -6.12, 6.22], [1.74, -4.53, 7.6], [-3.12, -12.37, 9.29], [-1.56, -10.81, 10.81], [-0.01, -9.26, 9.27], [1.54, -7.73, 10.81], [-3.14, -15.48, 12.34], [-1.57, -13.9, 13.87], [0.01, -12.34, 12.34], [1.55, -10.81, 13.9], [0.04, -15.5, 15.4], [1.56, -13.91, 17.0], [-6.17, -6.18, 6.19], [-4.62, -4.63, 7.73], [-6.2, -9.28, 9.29], [-4.65, -7.71, 10.8], [-6.32, -12.42, 12.42], [-4.76, -10.76, 13.85]]}}, "run_times": ["r²SCAN relaxation of the crystal's own cell in VASP (2 atoms): 74 s on 16 vCPUs (Intel Xeon).", "r²SCAN relaxation in VASP (144 atoms): 1,142 s on 32 vCPUs (AMD EPYC).", "a leg of a r²SCAN trajectory in VASP, 9 runs (144 atoms): 690 to 3,657 s each on 32 vCPUs (AMD EPYC, Intel Xeon).", "r²SCAN relaxation after a trajectory, in VASP (144 atoms): 406 s on 32 vCPUs (AMD EPYC).", "single points in VASP (r²SCAN, PBEsol, RPBE), 3 runs (144 atoms): 152 to 262 s each on 32 vCPUs (AMD EPYC, Intel Xeon).", "single point in VASP (r²SCAN), 4 runs (144 atoms): 306 to 562 s each on 32 vCPUs (AMD EPYC, Intel Xeon).", "single points in VASP (r²SCAN, HSE06), 3 runs (144 atoms): 1,514 to 1,851 s each on 32 vCPUs (AMD EPYC, Intel Xeon).", "r²SCAN single point in VASP, with Bader's charges by critic2 (144 atoms): 187 s on 32 vCPUs (AMD EPYC).", "PBEsol relaxation of the crystal's own cell in VASP (2 atoms): 12 s on 16 vCPUs (AMD EPYC).", "PBEsol relaxation in VASP (144 atoms): 141 s on 32 vCPUs (AMD EPYC).", "a leg of a PBEsol trajectory in VASP, 5 runs (144 atoms): 722 to 3,625 s each on 32 vCPUs (AMD EPYC, Intel Xeon).", "PBEsol relaxation after a trajectory, in VASP, 2 runs (144 atoms): 149 to 249 s each on 32 vCPUs (AMD EPYC)."]}